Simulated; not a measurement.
{"formula": "AgZn2AlSe4", "space_group": "I-42m", "property": "point defect", "of": {"defect": "Sr on Ag's site"}, "method": {"name": "HSE06 supercell at one k-point, with the atoms held where r²SCAN left them after a search in PBEsol, and corrected for its size", "program": "VASP 6.6.1, with our DFT code for the band gap and the permittivities, and pydefect 0.10.1 for the correction"}, "notes": ["Charges from +1 to −1 were calculated, in a supercell of 48 atoms whose images lie 10.8 Å apart. There, at one mean-value k-point, away from Γ, VASP relaxed eleven defect structures with PBEsol, and then, with r²SCAN, the best at each charge that the defect held. A relaxation stops, often at its first step in the second functional, once it is predicted to gain under 4 meV more in the first or 8 meV in the second, and that gain is counted. One that runs out of steps may have up to 50 meV left. The size correction (after Kumagai and Oba) uses a static permittivity of 9.0 to 9.3 by axis.", "Only the nearest neighbours are listed, so longer bonds may be left out.", "A shallow level's depth isn't the hybrid's own, since the model takes its mass and permittivity from the study in r²SCAN.", "The remaining notes are on the crystal's structure and ground state.", "r²SCAN puts Cu's and Ag's filled d levels too high, so such a compound's gap is typically 0.6 to 1.1 eV too narrow, and can close."], "caution": "Some of these results are doubtful; see the notes after them.", "values": {"host_band_gap_eV": 2.21, "stable_charges": [1, 0], "transition_levels": [{"charges": "+1/0", "above_valence_band_eV": 2.19, "below_conduction_band_eV": 0.03, "kind": "shallow donor"}]}, "structure": {"cell": {"a": 5.813, "c": 11.202}, "sites": [["Ag", "2a", 0, 0, 0], ["Zn", "4d", 0, 0.5, 0.25], ["Al", "2b", 0, 0, 0.5], ["Se", "8i", 0.2328, 0.2328, 0.3714]], "relaxed_in": "r²SCAN", "starting_structure": "a calculated one, made by putting other elements into a structure from the Materials Project or the Crystallography Open Database and relaxing it with the learned potential PET-OMat"}, "ground_state": {"method": "r²SCAN", "program": "our DFT code", "energy_above_hull_meV_per_atom": 10, "magnetic_order": "none"}, "notes_on_the_results": {"notes": ["VASP then ran HSE06 on two of the defect's structures and on the perfect cell, with the atoms held. Those are the states that were stable in r²SCAN or might become so, and the hybrid hasn't tested any other charge. The valence-band top is the perfect cell's highest level, moved by r²SCAN's step from its k-point to the true top, and the gap of 2.2 eV is HSE06's by our DFT code.", "As the Fermi level rises through the gap, the defect's charge goes from +1 to 0. (+1/0) is shallow: no deeper state of its electron was found, and a hydrogen-like model with a calculated band mass of 0.15 free-electron masses binds it by roughly 0.025 eV. No negative state was found to be stable in the gap.", "Counting from the valence-band top, the study from r²SCAN's energies, in the same gap, has (+1/0) shallow, about 0.025 eV from the conduction-band bottom by a hydrogen-like model.", "At a charge of +1, it has 4 Se at 2.90 Å, where Ag had 4 Se at 2.63 Å.", "In HSE06 some of the charge is in a band at a charge of 0, so that state is left out.", "At a charge of −1 the extra electrons spread widely from each of the search's usual starting structures that settled in PBEsol, whose conduction band lies too low. So four distorted starting structures were relaxed again at a k-point where that band lies 0.72 eV higher. The lowest structure that kept those electrons localised was relaxed in r²SCAN at the usual k-point, and kept them there too.", "These further numbers aren't settled. A state at a charge of 0 isn't counted, since some of the charge is in a band. If it is counted, then by HSE06's own states, at +1 and 0, (+1/0) lies 0.69 eV inside the conduction band. The energy of so spread an electron depends on the cell. At its one k-point, the perfect crystal's lowest empty level lies 1.04 eV above the conduction-band bottom, and the electron gains up to 0.12 eV by exchange with itself."], "on_the_method": {"known_error": "Twenty donors' levels were 0.13 eV from measured ones on average, but the eight deeper than 0.1 eV were 0.3 off and the worst 1.2."}}, "run_times": {"this_property": ["Our DFT code, r²SCAN single point (8 atoms, 75 k-points): 8 s on 4 vCPUs (Intel Xeon Platinum 8488C).", "Our DFT code, HSE06 single point with band energies (8 atoms, 75 k-points, bands at 3 k-points): 44 s on 16 vCPUs (Intel Xeon).", "Our DFT code, r²SCAN single point with band energies (8 atoms, 5×5×5 k-mesh, bands at 4 k-points): 10 s on 4 vCPUs (Intel Xeon).", "Our DFT code, r²SCAN DFPT Γ-point phonons, permittivity and Born charges with their ground state (8 atoms, 75 k-points, 7×7×7 k-mesh for the density and further k-points of its own for the field's response): 45 s on 16 vCPUs (AMD EPYC).", "pydefect, finite-size charge corrections, 12 runs: 1 to 3 s each on 4 vCPUs (AMD EPYC), summing to 24 s.", "Its runs, timed or not, include those on the perfect crystal, and the semilocal search for the defect's structures."]}}